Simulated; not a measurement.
{"fragment": "CH3C(C)CH", "formula": "C4H4", "face": "Al₃Ti(110)", "about": "Part of a network of reactions for the thermal atomic layer deposition of Al3Ti on itself. The slab was cut from the crystal at rev-vdW-DF2's lattice (a = 3.833, c = 8.610 Å), and is 8.1 Å thick, with its lowest 57% of atoms held and Al outermost. In rev-vdW-DF2 it had the lowest surface energy of 23 endings of 9 low-index faces that aren't polar, each in its smallest cell, at chemical potentials midway between those of the film's equilibria with its two neighbouring solids. In rev-vdW-DF2's tests of this slab with Cl, CO and an adatom, a finer k-mesh than the energies' moved an energy of adsorption by up to 0.03 eV (1.9%), a wider cell (where the site was the same) by 0.007 eV (0.5%), and more held layers by 0.07 eV (4.5%), where the percentages are of those energies' mean size.", "method": "Plane-wave PAW DFT. rev-vdW-DF2 made the structures and vibrations, from starts that learned potentials proposed, and r²SCAN+rVV10, optB88-vdW and RPBE are single points on those structures. optB88-vdW is close kin to rev-vdW-DF2, so their agreement shows little, and RPBE has no dispersion, so it binds large fragments too weakly. A star marks what is adsorbed. Each fragment is alone in its cell on a clean face, where a film that grows is crowded and rough. Energies are electronic, with no zero-point energy unless they say so. The slab is Al66Ti18, with its lowest 48 atoms held, in a cell of 1.40 nm² by 25 Å, with a dipole correction. Its k-mesh is 2×2 shifted for structures and 3×3 shifted for energies, which are extrapolated from a Gaussian smearing of 0.2 eV. Each energy had a search for lower electronic states. rev-vdW-DF2's also tested for a magnet, and the other methods have spin only where it found one. Free molecules and solids were relaxed in rev-vdW-DF2 too, in cells and meshes of their own, and each method has one cutoff for them and the slab. Atoms count as bonded within 1.22 times the sum of their covalent radii plus 0.1 Å, and hollows of different stacking aren't told apart. Wavenumbers are with the slab held still, so by the reduced mass the stretch of a bond to one of its atoms is too low, by up to about half where that atom is much the lighter.", "search": "The learned potential PET-MAD relaxed 112 starts, which were made by docking it at random sites. It then tried 64 changes to the lowest. Another learned potential relaxed 144 more starts. DFT relaxed 4 of the proposed structures.", "known_errors": ["Against 9 binding energies of H, O and small molecules on Ru, Rh and Ir, derived from measurements, the mean absolute error was 0.33 eV (29% of the mean size) in rev-vdW-DF2, 0.49 (43%) in r²SCAN+rVV10, 0.33 (29%) in optB88-vdW and 0.29 (25%) in RPBE. In rev-vdW-DF2, all of them were too strong. RPBE's error is mostly that of NH₃ and two alkanes, which it binds too weakly or not at all. In rev-vdW-DF2, 7 differences between them of over 0.2 eV (0.61 on average) were 25% off, and 100% had the right sign. So rev-vdW-DF2 missed our pass mark (0.2 eV and 25%, with differences under 50% off and 85% right in sign). Trends between faces are barely tested. No measured case had a halogen, a precursor or a large ligand, or was on Mo or a compound.", "A random 75 early fragments were searched again, about three times as hard and from another seed. In rev-vdW-DF2 that found a state over 0.1 eV lower (3% of a mean formation energy) in 6 of them, by at most 0.8 eV. The larger ones among them had had about 50 to 65 starts on PET-MAD, where later ones have 112."], "first_starts_that_became_something_else_on_PET-MAD": {"cyclo[C(CH3)CCH]*": 14}, "formation_energy_eV": {"reaction": "4 CH4(g) → CH3C(C)CH* + 6 H2(g)", "rev-vdW-DF2": 4.06, "r²SCAN+rVV10": 4.6, "optB88-vdW": 3.93, "RPBE": 5.25, "range": "1.32 eV, 30% of their mean size (0.67 eV without RPBE)", "signs": "agree"}, "in_rev-vdW-DF2": {"bonded": "C to 2 Al and 1 Ti; C to 2 Al", "bonds_to_the_slab_Å": {"C1–Al(s)": [1.97, 1.97], "C1–Ti(s)": [2.21], "C3–Al(s)": [2.07, 2.07]}, "own_bonds_Å": {"C1–C2": 1.41, "C2–C3": 1.44, "C3–H4": 1.11, "C2–C5": 1.51, "C5–H6": 1.1, "C5–H7": 1.1, "C5–H8": 1.1}, "bader_charge_e": -2.79, "bader_charges_e": {"C1": -1.68, "C2": 0.03, "C3": -1.2, "H4": 0.01, "C5": 0.01, "H6": 0.02, "H7": 0.01, "H8": 0.01}, "work_function_eV": {"clean": 4.3, "with_it": 4.03}, "d_band_centre_of_the_bonded_atoms_when_clean_eV": 1.23, "largest_move_of_a_slab_atom_Å": 0.17, "wavenumbers_cm-1": "29 92 180 243 282 316 433 522 554 586 754 897 968 983 1105 1231 1318 1335 1421 1425 2895 2920 2971 3029", "structure_Å": "C1 0.00 0.00 0.69; C2 0.01 -1.00 1.69; C3 0.00 -2.40 1.35; H4 0.01 -3.07 2.23; C5 0.07 -0.64 3.15; H6 1.03 -0.98 3.58; H7 -0.73 -1.15 3.71; H8 -0.01 0.44 3.30; Ti(s) 0.00 -0.95 -1.30; Al(s) 1.44 1.22 0.12; Al(s) -1.44 1.21 0.12; Al(s) -1.44 -3.15 0.07; Al(s) 1.44 -3.16 0.06"}, "run_times": ["a search for a fragment's poses with the learned potential PET-MAD (92 atoms): 474 s on 16 vCPUs (Intel Xeon).", "relaxations with a learned potential, and not DFT (92 atoms): 28 s on one shared H100.", "rev-vdW-DF2 relaxation of a slab, 5 runs (84 to 92 atoms): 22 to 242 s each on 16 vCPUs (AMD EPYC, Intel Xeon).", "rev-vdW-DF2 single point on a slab, with a search for lower electronic states, 3 runs (84 to 92 atoms): 16 to 469 s each on 16 vCPUs (AMD EPYC, Intel Xeon).", "r²SCAN+rVV10 single point on a slab, with a search for lower electronic states, 2 runs (84 to 92 atoms): 87 to 515 s each on 16 vCPUs (AMD EPYC, Intel Xeon).", "optB88-vdW single point on a slab, with a search for lower electronic states, 2 runs (84 to 92 atoms): 23 to 34 s each on 16 vCPUs (AMD EPYC).", "RPBE single point on a slab, with a search for lower electronic states, 2 runs (84 to 92 atoms): 21 to 121 s each on 16 vCPUs (AMD EPYC, Intel Xeon).", "rev-vdW-DF2 force constants of an adsorbate by finite differences in the DFT code, 2 runs (92 atoms): 311 to 325 s each on 16 vCPUs (AMD EPYC)."]}